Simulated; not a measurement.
{"formula": "ScRhZn", "space_group": "Cmcm", "property": "orbital make-up of the electronic states", "method": {"name": "r²SCAN, with Löwdin's projections of the states", "program": "our DFT code", "known_error": "In our tests on 61 crystals, our DFT code and VASP agreed within 0.05 eV on a centre and 1 point on a share nine times in ten, but another choice of orbitals often changes a share by 10 to 60% of itself, and typically moves a centre by 0.1 eV, or by 0.3 for an early metal's d and 0.7 for a metal's p."}, "notes": ["Our DFT code projects the states on free atoms' orbitals, made orthogonal by Löwdin's method, and our own script averages over energy, so counts and shares are approximate.", "A shell's centre is the mean energy of the middle 80% of its filled states, over all its element's atoms, and its marks are the means around their 10% and 90% points. Its count includes its share of the bonds, so a formally empty shell has one too.", "In our tests against measurement (in arXiv:1505.05245 and arXiv:2007.11150), r²SCAN put the d states of Zn and Cd 1.6 to 3.2 eV too high.", "Energies are from the Fermi level, and states are counted down to −12 eV, or −17 for Sc 3d and Zn 3d. A shell may have gaps between its marks, so its centre is a mean and needn't be a level. Weight in a distant band can pull a mark far out, and the centre too.", "Densities of states are of both spins, and are converged to about 5%, except beside narrow peaks and in dips. Those at the Fermi level are averaged over about 0.1 eV, so beside a steep edge they take in its tail.", "The rest of the states lies in shells that aren't named, such as most elements' outer s, or in no orbital, as between the atoms. Most metals' empty p shells aren't projected on, so their neighbours' counts and shares take in part of that weight.", "The d shell of Sc is wide enough to take in part of the neighbours' states, so its weight in the filled states and at the Fermi level can be too high."], "values": {"filled_shells": {"Sc 3d": {"electrons_per_atom": 1.8, "centre_eV": -2.05, "lower_mark_eV": -4.7, "upper_mark_eV": -0.3}, "Rh 4d": {"electrons_per_atom": 8.6, "centre_eV": -2.51, "lower_mark_eV": -4.0, "upper_mark_eV": -1.4}, "Zn 3d": {"electrons_per_atom": 10.0, "centre_eV": -7.37, "lower_mark_eV": -7.7, "upper_mark_eV": -7.0}}, "states_at_the_fermi_level_per_eV_per_atom": 0.55, "mean_states_per_eV_per_atom_in_ranges_from_the_fermi_level": {"−1.5 to 0 eV": 0.51, "−0.3 to 0 eV": 0.47, "0 to 0.3 eV": 0.57, "0 to 1.5 eV": 0.57}, "shares_at_the_fermi_level_percent": {"Sc 3d": 46, "Rh 4d": 16, "Zn 3d": 1, "the rest": 36}, "states_at_the_fermi_level_per_eV_per_atom_of_its_element": {"Sc 3d": 0.77, "Rh 4d": 0.27, "Zn 3d": 0.014}}, "structure": {"cell": {"a": 4.133, "b": 9.072, "c": 5.287}, "sites": [["Sc", "4c", 0, 0.2902, 0.25], ["Rh", "4c", 0, 0.592, 0.25], ["Zn", "4a", 0, 0, 0]], "relaxed_in": "r²SCAN", "starting_structure": "a calculated one, made by putting other elements into a structure from the Materials Project or the Crystallography Open Database and relaxing it with the learned potential PET-OMat"}, "ground_state": {"method": "r²SCAN", "program": "our DFT code", "energy_above_hull_meV_per_atom": 53, "magnetic_order": "none"}, "notes_on_the_results": {"notes": ["Within 1.5 eV of the Fermi level the density of states, per eV and atom and averaged over about 0.1 eV, is highest (0.86) at +1.40 eV. Within 1.5 eV of the Fermi level it is lowest (0.38) at −1.25 eV."]}, "run_times": {"this_property": ["Our DFT code, r²SCAN single point with density of states (6 atoms, 700 k-points, 4,212-point k-mesh for the density of states): 18 s on 16 vCPUs (AMD EPYC)."]}}